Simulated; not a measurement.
{"formula": "Ba8PtAu2In", "space_group": "P2/m", "property": "plasma frequency and Fermi velocity", "method": {"name": "r²SCAN", "program": "The DFT code and BoltzTraP2 26.3.1", "known_error": "In our tests on 28 metals, its plasma frequencies missed the measured ones by 13% in the median and were mostly too high, most of all in the magnets Fe and FeSn, at 1.7 and 2.6 times the measured."}, "notes": ["BoltzTraP2 interpolated the bands from 1911 irreducible k-points. The sums over the Fermi surface are at 300 K, without spin–orbit coupling. The plasma frequency is Drude's, unscreened. All electrons are taken to have one mean free path λ, which isn't calculated. Correlations that make electrons heavier are left out.", "These are the figures of the magnetic order that is given, and can change much with that order."], "caution": "The crystal's structure or ground state is in some doubt; see the notes after the results.", "structure": {"cell": {"a": 7.681, "b": 9.891, "c": 7.909, "beta": 91.05}, "sites": [["Ba", "2m", 0.2676, 0, 0.6875], ["Ba", "2n", 0.2777, 0.5, 0.6602], ["Ba", "4o", 0.2208, 0.2248, 0.1778], ["Pt", "1a", 0, 0, 0], ["Au", "2l", 0.5, 0.2442, 0.5], ["In", "1b", 0, 0.5, 0]], "relaxed_in": "r²SCAN", "starting_structure": "a calculated one from the Alexandria database"}, "values": {"plasma_frequency_eV": 1.74, "rms_fermi_velocity_1e5_m_per_s": 2.61, "resistivity_times_mean_free_path_1e-16_ohm_m2": 45.3, "lowest_plasma_frequency_eV": 1.64, "highest_plasma_frequency_eV": 1.91, "resistivity_times_mean_free_path_along_best_axis_1e-16_ohm_m2": 37.7, "resistivity_times_mean_free_path_along_worst_axis_1e-16_ohm_m2": 50.6, "spin_polarisation_of_current_percent": -16}, "ground_state": {"method": "r²SCAN", "program": "dft", "energy_above_hull_meV_per_atom": 60, "magnetic_order": "ferromagnetic", "kind_of_order_is_decided_in_this_method": false}, "notes_on_the_results": {"notes": ["The plasma frequency is 1.91 eV at 3° from [10−1], 1.67 along b and 1.64 along [101], with a root mean square of 1.74.", "The resistivity times λ is 37.7 × 10⁻¹⁶ Ω m² along [10−1], 50.4 along [101] and 50.6 along b, with a harmonic mean of 45.3.", "The mean plasma frequency is 1.13 eV for the majority spin and 1.33 eV for the minority spin, which add in squares. In these sums the two spins have 0.46 and 0.39 states per eV and atom, with root-mean-square velocities of 2.30 and 2.92 × 10⁵ m/s. With one relaxation time, the current's spin polarisation is 16%, in favour of the minority spin.", "The remaining notes are on the crystal's structure and ground state.", "The magnetic order is undecided, since no order with opposed spins was tried. DFT often gives a metal weak moments that the real one lacks, so this one's may not be real."]}, "run_times": {"this_property": ["r²SCAN single point with band energies, 11 runs (12 atoms, 150 k-points, spin-polarised): from 65 s (bands at 40 k-points) to 4.3 min (bands at 320 k-points) on 16 vCPUs, summing to 27 min.", "BoltzTraP2, band interpolation and Boltzmann transport, 5 runs (12 atoms): from 2 s (13 bands, 40 irreducible k-points) to 17 s (15 bands, 1,911 irreducible k-points) on 4 vCPUs (Intel Xeon), summing to 30 s.", "Together these used 7.2 vCPU-hours."]}}